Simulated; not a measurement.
{"formula": "Y3TaO7", "space_group": "Cmcm", "property": "Bader charges", "method": {"name": "r²SCAN, with Bader's analysis of the density", "program": "our DFT code", "known_error": "In our tests on over 100 crystals, our DFT code's and VASP's mean charges of an element differed by 0.01 e in the median, and by about 0.3 e at most, in perchlorates, where our DFT code's match a calculation with all the electrons."}, "notes": ["Sites are numbered by element in the order of the structure's list, and are given only where an element's atoms differ by 0.05 e or more.", "A Bader charge is not an oxidation state: in a salt it's usually smaller, and in an alloy it also counts how the atoms share the space.", "Our own script averages the atoms' charges, and gives any maximum of the density on a bond between two like atoms of a non-metal or metalloid to those atoms.", "The values leave out spin–orbit coupling.", "The remaining notes are on the crystal's structure and ground state.", "In a wide-gap oxide of Ti, V, Nb, Ta, Mo or W, the gap in r²SCAN is typically 0 to 15% below the measured edge of absorption, by our tests.", "With spin–orbit coupling a gap in r²SCAN is usually too narrow, so it needn't be nearer the real one than the gap without."], "structure": {"cell": {"a": 7.405, "b": 10.488, "c": 7.466}, "sites": [["Y", "4a", 0, 0, 0], ["Y", "8g", 0.2329, 0.267, 0.25], ["Ta", "4b", 0, 0.5, 0], ["O", "4c", 0, 0.1379, 0.25], ["O", "4c", 0, 0.4342, 0.25], ["O", "4c", 0, 0.8709, 0.25], ["O", "16h", 0.1968, 0.3754, 0.532]], "relaxed_in": "r²SCAN", "starting_structure": "a calculated one from the Materials Project"}, "values": {"mean_charges_e": {"Y": 2.26, "Ta": 3.04, "O": -1.4}, "charges_of_unlike_sites_e": {"O1": -1.44, "O2": -1.37, "O3": -1.48, "O4": -1.38}, "mean_basin_volumes_Å3": {"Y": 12.4, "Ta": 8.9, "O": 14.1}}, "ground_state": {"method": "r²SCAN", "program": "our DFT code", "energy_above_hull_meV_per_atom": 0, "magnetic_order": "none"}, "run_times": {"this_property": ["Our DFT code, r²SCAN single point with Bader charges (22 atoms, 128 k-points): 28 s on 4 vCPUs (AMD EPYC)."]}}